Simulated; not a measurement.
{"property": "binding of a point defect to a dislocation", "host": "C", "host_structure": "diamond-cubic", "dislocation": "Frank partial of interstitial type", "burgers_vector": "1/3⟨111⟩, 2.06 Å long", "line": "⟨110⟩", "fault_plane": "{111}", "form": "5/7 ring, with every atom fourfold (rings as seen along the line)", "defect": "interstitial H", "series": ["Interstitials at the Frank partial of interstitial type in diamond, by defect", "Interstitial H at the dislocations of diamond, by dislocation", "Interstitial H at the Frank partial of interstitial type in diamond-cubic elements, by host"], "definition": "The defect's energy in the perfect crystal less that at its best place found at the core, each over the same cell without it, so that a positive value means attraction. The defect is defined by the atoms added and removed, and may take any shape. The main value has the Fermi level at the middle of each method's own gap, and on each side the charge that HSE06 makes stable there, among those found. The cores' own bands keep their filling.", "cell": "A periodic cell of 624 atoms, 10.1 Å long along the line, has two straight dislocations of opposite sign, joined by a ribbon of extrinsic stacking fault. Each lies 13 Å from the nearest other, and the cell was strained to cancel its mean stress, except along the line. One dislocation takes the defect.", "method": "Plane-wave PAW DFT in our DFT code, at 0 K, with no vibrations or spin–orbit coupling. Every run has a cutoff of 330 eV (the middle of its fade, and below the program's default for many elements) and Gaussian smearing of 0.01 eV. r²SCAN relaxed the structures, at its own lattice. The values in HSE06 and a dielectric-dependent r²SCAN hybrid (17.3% exact exchange, which is 1/ε∞ in r²SCAN) are single points on those. Each supercell's energy follows our DFT code's search for lower electronic states, magnetic ones included. The reference is a perfect supercell of 576 atoms with the same length along the line. Forces are under 0.02 eV/Å, at the k-point (¼, ¼, ¼). Charged cells have Kumagai and Oba's correction, with r²SCAN's static permittivity (a mean of 5.8), and the two cells are aligned by the potential at the atoms farthest from the cores. A charge counts only where our own test finds its carriers bound to the defect, and not spread through the cell or along a core. A carrier that only a hybrid's own relaxation would trap is missed.", "search": "At the core the learned potential PET-MAD made 96 relaxations, from unlike hollows and other places and from random leaps. At each charge of the main search another learned potential relaxed 76 starts. DFT relaxed 6 structures: the lowest of those, and at other charges its own lowest. The perfect crystal was searched likewise, with 10 in DFT.", "known_errors": "This kind of calculation missed its small check against measurements. In Si, r²SCAN binds neutral O 44% and neutral B 90% more strongly than measured, and neutral Au 53% more weakly, though measurements average over sites. A weaker check of sites, mostly against images of nitride alloys, passed with 9 of 10: in eight cases in GaN, AlN and diamond (four from one experiment) r²SCAN puts the solute on the observed side of the core, as its size alone would, and in GaN it picks the dislocation that gathers more Al, but not the one that gathers more Mg. Binding energies in other hosts, and the charge levels, are unchecked. In 15 repeats, a cell with 1.8 times the atoms changed r²SCAN's binding by 0.025 eV (3%) on average, and by up to 0.08 eV (20%) for a charged dopant in GaAs. In 5, a longer line changed it by 0.016 eV (1%) on average. In 29 random cases, two searches from different seeds, one twice as wide and neither with exchanges of atoms, gave main values within 0.05 eV in 25. For a vacancy and an interstitial in SiC they differed by 0.6 and 0.7 eV (19 and 66%). In 6 cases the energy at some charge differed by over 0.1 eV, so the other charges and the levels are less sure. On 67 bindings in 14 semiconductors, r²SCAN in VASP differed by 0.024 eV (2%) on average, and at most by 0.18 eV (43%), for Cu in InP. That leaves out five in which VASP ended in another spin state, and those in which it gave no value. In 58 tests of r²SCAN, PBEsol and RPBE on small cells, these settings gave forces within 0.5% of those at 600 eV with the default cores.", "charge": {"at_the_core": 0, "in_the_perfect_crystal": 0}, "binding_energy_eV": {"r²SCAN": 3.89, "HSE06": 3.95, "dielectric-dependent r²SCAN hybrid": 4.01}, "agreement": "All find attraction. They span 0.12 eV, or 3% of their mean size.", "by_charge": {"+1": {"r²SCAN at the core": "1 C at 1.12 Å, 0.0 μB", "r²SCAN in the perfect crystal": "2 C at 1.13 Å, 0.0 μB", "binding_eV": {"r²SCAN": 3.16, "HSE06": 3.07}}, "0": {"r²SCAN at the core": "1 C at 1.09 Å, 1.0 μB", "r²SCAN in the perfect crystal": "2 C at 1.13 Å, 1.0 μB", "binding_eV": {"r²SCAN": 3.89, "HSE06": 3.95}}, "−1": {"r²SCAN at the core": "2 C at 1.18–1.37 Å, 0.0 μB", "r²SCAN in the perfect crystal": "2 C at 1.16 Å, 0.0 μB", "binding_eV": {"r²SCAN": 4.73, "HSE06": 4.81}}}, "charge_levels": {"about": "Transitions between the charges that count, in eV above the perfect crystal's valence edge, so with no shallow, hydrogen-like ones. HSE06 has only the charges that r²SCAN makes stable, or nearly so, in or near its gap, at the core or in the crystal. The core's are given only within the window in which the clean core stays neutral, as judged by the clean array's bands and by opening a bond to trap two carriers. Here it's narrowed by a deeper trap, which separate runs found by relaxing a guest's charged form without the guest.", "r²SCAN": {"crystal's_gap": 4.38, "in_the_perfect_crystal": {"+1/0": 0.96, "0/−1": 3.35}, "window": [0.14, 3.3], "at_the_core": {"+1/0": 0.23, "0/−1": 2.51}, "binding_eV_with_the_Fermi_level_at_the_window's_ends": [3.16, 4.68]}, "HSE06": {"crystal's_gap": 5.29, "in_the_perfect_crystal": {"+1/0": 1.51, "0/−1": 3.92}, "window": [0.15, 3.95], "at_the_core": {"+1/0": 0.63, "0/−1": 3.06}, "binding_eV_with_the_Fermi_level_at_the_window's_ends": [3.07, 4.81]}}, "by_place": {"about": "r²SCAN's binding at each unlike place that it relaxed, with the charge +1 there and in the perfect crystal.", "columns": ["x from the core's middle (Å)", "y", "the clean site's volume (% over the crystal's)", "nearest atoms", "binding (eV)"], "rows": [[-1.3, 0.8, 9.5, "1 C at 1.12 Å", 3.16], [-0.5, -1.7, 7.7, "1 C at 1.06 Å", 2.84], [0.4, 0.3, 1.6, "2 C at 1.20–1.21 Å", 2.37], [-1.2, -0.2, 8.2, "2 C at 1.16–1.24 Å", 2.3]]}, "structures_in_r²SCAN": {"about": "Of the main states. Atoms are given in Å from the guest, with z along the line, and at the core y normal to {111}. The crystal's nearest neighbours are 1.54 Å apart. An interstitial's clean site is the six nearest atoms of the clean cell. A Löwdin charge depends on its basis, and suits only a comparison of the two places.", "clean_core": {"period_ang": 2.52, "in_5.03_ang_of_line": {"rings_of_3_4_5_or_7_atoms": {"5": 4, "7": 6}, "atoms_without_their_four_usual_neighbours": {}}, "shortest_and_longest_bonds_ang": {"C–C": [1.44, 1.8]}, "least_and_greatest_bond_angle_deg": [94, 130]}, "at_the_core": {"ang_from_the_core's_middle": 1.5, "side": "away from the extra half-plane (stretched)", "clean_site's_Voronoi_volume_percent_over_the_crystal's": 9.5, "electron's_potential_energy_at_the_clean_site_over_the_far_atoms'_eV": -0.29, "nearest_atoms": "1 C at 1.09 Å", "host_atoms_that_moved_over_0.3_bonds": 0, "Lowdin_charge_e": 0.18, "moment_added_to_the_cell_muB": 1.0, "guest's_Hirshfeld_moment_muB": 0.04, "atoms": ["H 0.00 0.00 0.00", "C -0.17 1.08 -0.04", "C -0.32 -1.42 0.30", "C 0.43 -1.72 -0.90", "C -0.97 1.32 1.25", "C -0.97 1.36 -1.28", "C 1.25 1.70 -0.12", "C 1.79 -1.12 -0.42", "C -1.79 -1.57 0.15", "C 2.18 -0.27 0.94", "C 0.42 -1.73 1.62", "C -0.32 -1.05 -2.26", "C 1.99 1.24 1.11", "C -0.22 0.81 2.50", "C -0.22 0.83 -2.51", "C 2.19 -0.27 -1.56", "C 2.00 1.25 -1.40"]}, "in_the_perfect_crystal": {"nearest_atoms": "2 C at 1.13 Å", "host_atoms_that_moved_over_0.3_bonds": 0, "Lowdin_charge_e": 0.22, "moment_added_to_the_cell_muB": 1.0, "guest's_Hirshfeld_moment_muB": 0.04, "relaxation_volume_from_the_cell's_pressure_ang3": 5.0, "atoms": ["H 0.00 0.00 0.00", "C 1.07 0.38 0.00", "C -1.07 -0.38 0.00", "C -0.80 -1.84 0.00", "C 0.80 1.84 0.00", "C 1.53 -0.24 1.27", "C 1.53 -0.24 -1.27", "C -1.53 0.24 1.27", "C -1.53 0.24 -1.27", "C -0.01 -2.30 1.25", "C -0.01 -2.30 -1.25", "C 1.46 -1.78 1.25", "C 1.46 -1.78 -1.25", "C 0.01 2.30 1.25", "C 0.01 2.30 -1.25", "C -1.46 1.78 1.25", "C -1.46 1.78 -1.25", "C -0.74 -0.26 2.50", "C 0.73 0.26 2.50", "C 0.73 0.26 -2.50", "C -0.74 -0.26 -2.50"]}}, "run_times": ["r²SCAN relaxation of the host alone in the dipole's cell, with a search for lower electronic states, in our DFT code (624 atoms): 456 s on 8 vCPUs (AMD EPYC).", "a search of a defect's sites and shapes, with the learned potential PET-MAD, 2 runs (576 to 624 atoms): 758 to 943 s each on 16 vCPUs (AMD EPYC, Intel Xeon).", "r²SCAN relaxation of the defect in the dipole's cell, with a search for lower electronic states, in our DFT code, 6 runs (625 atoms): 16 to 25 s each on one H100.", "relaxations with a learned potential, and not DFT, 10 runs (577 to 625 atoms): 16 to 50 s each on one shared H100.", "HSE06 single point of the defect in the dipole's cell, with a search for lower electronic states, in our DFT code, 3 runs (625 atoms): 25 to 27 s each on one H100.", "HSE06 single point of the host alone in the dipole's cell, with a search for lower electronic states, in our DFT code (624 atoms): 30 s on one H200.", "r²SCAN relaxation of carriers that the clean core traps, in the dipole's cell, with a search for lower electronic states, in our DFT code, 2 runs (624 atoms): 412 to 2,054 s each on 8 vCPUs (AMD EPYC).", "dielectric-dependent r²SCAN hybrid single point of the defect in the dipole's cell, with a search for lower electronic states, in our DFT code (625 atoms): 29 s on one H100.", "dielectric-dependent r²SCAN hybrid single point of the host alone in the dipole's cell, with a search for lower electronic states, in our DFT code (624 atoms): 30 s on one H200.", "r²SCAN relaxation of the host alone in the perfect supercell, with a search for lower electronic states, in our DFT code (576 atoms): 261 s on 8 vCPUs (AMD EPYC).", "r²SCAN relaxation of the defect in the perfect supercell, with a search for lower electronic states, in our DFT code, 10 runs (577 atoms): 14 to 25 s each on one H100.", "HSE06 single point of the defect in the perfect supercell, with a search for lower electronic states, in our DFT code, 3 runs (577 atoms): 22 to 27 s each on one H100.", "HSE06 single point of the host alone in the perfect supercell, with a search for lower electronic states, in our DFT code (576 atoms): 25 s on one H200.", "dielectric-dependent r²SCAN hybrid single point of the defect in the perfect supercell, with a search for lower electronic states, in our DFT code (577 atoms): 27 s on one H100.", "dielectric-dependent r²SCAN hybrid single point of the host alone in the perfect supercell, with a search for lower electronic states, in our DFT code (576 atoms): 42 s on one H200."]}